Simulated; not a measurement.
{"formula": "La3Zn3Ge", "space_group": "Imm2", "property": "plasma frequency and Fermi velocity", "method": {"name": "r²SCAN", "program": "The DFT code and BoltzTraP2 26.3.1", "known_error": "In our tests on 28 metals, its plasma frequencies missed the measured ones by 13% in the median and were mostly too high, most of all in the magnets Fe and FeSn, at 1.7 and 2.6 times the measured."}, "notes": ["BoltzTraP2 interpolated the bands from 750 irreducible k-points. The sums over the Fermi surface are at 300 K, without spin–orbit coupling. The plasma frequency is Drude's, unscreened. All electrons are taken to have one mean free path λ, which isn't calculated. Correlations that make electrons heavier are left out.", "These are the figures of the magnetic order that is given, and can change much with that order.", "The remaining notes are on the crystal's structure and ground state.", "r²SCAN can give a metal moments that are too large, or that the real one lacks, and can choose the wrong order."], "caution": "The crystal's structure or ground state is in some doubt; see the notes after the results.", "values": {"plasma_frequency_eV": 2.21, "rms_fermi_velocity_1e5_m_per_s": 2.51, "resistivity_times_mean_free_path_1e-16_ohm_m2": 27.7, "lowest_plasma_frequency_eV": 0.8, "highest_plasma_frequency_eV": 2.71, "resistivity_times_mean_free_path_along_best_axis_1e-16_ohm_m2": 18.2, "resistivity_times_mean_free_path_along_worst_axis_1e-16_ohm_m2": 210}, "structure": {"cell": {"a": 4.298, "b": 4.26, "c": 19.903}, "sites": [["La", "2a", 0, 0, 0], ["La", "2a", 0, 0, 0.3734], ["La", "2b", 0, 0.5, 0.1776], ["Zn", "2a", 0, 0, 0.5481], ["Zn", "2a", 0, 0, 0.8181], ["Zn", "2b", 0, 0.5, 0.7488], ["Ge", "2b", 0, 0.5, 0.6215]], "relaxed_in": "r²SCAN", "starting_structure": "a calculated one from the Alexandria database"}, "ground_state": {"method": "r²SCAN", "program": "dft", "energy_above_hull_meV_per_atom": 91, "magnetic_order": "antiferromagnetic", "kind_of_order_is_decided_in_this_method": false}, "notes_on_the_results": {"notes": ["The plasma frequency is 2.71 eV along b, 2.57 along a and 0.80 along c, with a root mean square of 2.21. On their own k-mesh, these sums have 0.77 states per eV and atom at the Fermi level.", "The resistivity times λ is 18.2 × 10⁻¹⁶ Ω m² along b, 20.6 along a and 210 along c, with a harmonic mean of 27.7.", "The remaining notes are on the crystal's structure and ground state.", "The magnetic order is undecided, since the lowest states are too close to rank with confidence."]}, "run_times": {"this_property": ["r²SCAN single point with band energies, 7 runs (14 atoms, 256 k-points, spin-polarised): from 2.0 min (bands at 55 k-points) to 12 min (bands at 750 k-points) on 16 vCPUs, summing to 32 min.", "BoltzTraP2, band interpolation and Boltzmann transport, 4 runs (14 atoms, 18 bands): from 4 s (55 irreducible k-points) to 6 s (750 irreducible k-points) on 4 vCPUs (AMD EPYC), summing to 19 s.", "Together these used 8.7 vCPU-hours."]}}